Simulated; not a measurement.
{"material": "amorphous SiO₂/largely crystalline HfO₂ with an oxide layer of Ac, at 10.9×10¹⁴ cations/cm²", "family": "thinner and thicker dipole layers between amorphous silica and largely crystalline hafnia", "design": {"dopant": "Ac", "codopant": null, "share": 50, "cations": 12}, "added_cations_1e14_per_cm2": {"Ac": 10.88}, "method": "Learned potentials made this structure. NEP89 quenched the two films, and PET-MAD relaxed them, and then, with every mass set to 25 u, melted the middle of the stack at 5000 K, held it at 3200 K for 4.5 ps, cooled it to 1400 K in 9 ps and then to 100 K, and relaxed it. r²SCAN at 500 eV (PAW, Γ point, dipole correction) then relaxed it for up to 12 steps, towards 0.12 eV/Å. Atoms tagged 0 stayed where the potentials put them, and those tagged 2 moved as one body. The undoped stacks' and crystalline oxides' values were calculated beforehand in the DFT code, with the same PAW files. A threshold shift is the vacuum step of a blank, which is the same stack with a layer of HfO₂, less this stack's. The blank's layer has as many cations as this one. What HSE06 adds to the blank is taken from a blank with eight. No cell was tested for whether bonds still join the silica to the hafnia.", "check_against_measurements": "At this dose the method failed its check. With La, Al and Y, mean shifts from the blank were 0.37 V off, where predicting no shift gives 0.29, though the three came out in the measured order. From the stack with no layer, which wasn't the check's zero, they were 0.20 V off. The measured values were interpolated or scaled from other doses, and the other elements and quantities are unchecked at this one. No measured shift was compared for Ac.", "limits": "There is no silicon channel, gate metal or fixed charge, and the layer was put at the interface by hand. The potentials have no explicit long-range electrostatics. PET-MAD's energies favour large dipoles more than r²SCAN's do, so it probably exaggerates differences between layers. The slab's free faces can set its gap. The melt's height is fixed by an assumed volume for each oxide, which the added thickness mostly repeats.", "note": "This is one small glass. Its step scatters from glass to glass by 0.6 to 1.2 V, depending on the layer, so only the mean of many is a prediction. A state's shares are as the DFT code divides it among the atoms, and another division would give other shares.", "zero_of_the_shifts": "The blank only adds HfO₂ to HfO₂, which should shift nothing, yet its vacuum step lies 0.41 ± 0.05 V from that of the stack with no layer, for an unknown cause. So the zero of these shifts is unsure by about that much, and those from the blank were mostly more negative than the measured ones.", "threshold_shift_of_all_cells_V": {"mean": -0.761, "standard_error": 0.081, "cells": 127, "mean_from_the_stack_with_no_layer": -0.349}, "r2SCAN": {"vacuum_step_hafnia_less_silica_eV": -0.527, "slab_gap_eV": 4.054, "highest_filled_state_shares": {"O": 0.96, "Si": 0.02, "Hf": 0.0, "Ac": 0.02}, "lowest_empty_state_shares": {"O": 0.66, "Si": 0.18, "Hf": 0.0, "Ac": 0.16}, "threshold_shift_V": -1.216, "largest_force_left_eV_per_angstrom": 0.051, "dopants": {"Ac": {"effective_coordination_number": 6.29, "oxygen_bond_angstrom": 2.564, "share_of_its_oxygens_on_Si": 0.39, "share_of_its_oxygens_on_Hf": 0.61}}, "Si_O_Si_bridges": 40, "oxygens_on_one_Si": 16, "O_O_bonds": 0}, "structure_from_the_learned_potentials": {"cell_angstrom": [10.5, 10.5, 31.0], "elements": "O O O O Si O O Si Si Si O O Si O O O O Si Si O O O O O Si Si O Si O O O O O Si Si Si O Si Si Si Si O O O O O O Si O O O O O O O O O O Si Si Si O O Si O O Si O O O Si O O O O O Hf O O Hf O O O O Hf O O O O O O O Hf O Hf O Hf O O Hf O O Hf Hf Hf Hf O Hf Hf O O Hf O O Hf O O O O O O Hf Hf O Hf O O O O O Hf Hf Hf O O Hf O Hf O O Hf O O O O O Ac O O O O Ac O O O Ac O O Ac Ac Ac O O Ac O Ac O Ac O O O Ac Ac Ac", "tags": "101101000001100010010001011001010111111110001101100101011110111010010001211112222122122111112211122211121112211212122121211121121212222212211222111111111111111111111111111111", "positions_angstrom": [[3.76, 7.519, 10.629], [8.428, 9.501, 7.178], [1.239, 2.562, 9.362], [1.331, 6.275, 10.7], [6.46, 1.243, 5.701], [9.996, 7.735, 9.07], [7.334, 5.438, 5.418], [0.918, 10.482, 6.215], [5.293, 10.36, 7.946], [8.407, 6.592, 5.877], [3.147, 2.494, 5.784], [6.259, 6.69, 11.289], [6.9, 8.251, 11.111], [2.041, 4.934, 5.754], [6.105, 4.55, 7.668], [6.341, 0.931, 7.294], [5.213, 0.152, 9.541], [0.314, 2.493, 8.028], [7.405, 8.448, 7.873], [9.919, 10.371, 9.542], [0.814, 1.424, 6.938], [8.409, 8.034, 5.046], [5.873, 8.886, 7.485], [4.702, 5.101, 9.947], [0.693, 5.272, 6.622], [5.946, 1.493, 10.12], [6.898, 8.134, 14.468], [3.574, 0.929, 5.83], [9.287, 2.164, 8.421], [6.48, 1.098, 13.78], [3.861, 0.274, 7.305], [9.315, 9.126, 14.462], [2.281, 0.068, 5.317], [0.285, 9.191, 8.883], [4.734, 6.253, 11.04], [9.796, 5.789, 15.105], [7.461, 3.373, 12.71], [0.966, 7.007, 9.252], [9.1, 1.262, 9.765], [3.573, 0.761, 15.656], [1.104, 2.193, 10.969], [7.872, 6.982, 7.369], [10.147, 10.115, 5.267], [5.003, 0.852, 5.031], [7.542, 1.222, 10.132], [1.642, 8.517, 9.576], [0.218, 3.897, 7.287], [6.147, 2.43, 12.973], [2.017, 0.969, 11.368], [9.927, 5.966, 5.851], [1.153, 6.205, 7.85], [8.227, 8.215, 12.076], [7.592, 0.254, 5.041], [0.322, 6.754, 15.883], [3.555, 4.084, 7.795], [5.396, 2.713, 9.259], [3.616, 5.815, 12.244], [5.06, 3.385, 13.707], [2.531, 7.004, 11.643], [6.264, 4.364, 6.036], [8.335, 8.068, 13.718], [7.347, 8.468, 9.537], [0.024, 4.589, 14.268], [4.898, 4.13, 8.708], [9.892, 1.976, 11.024], [6.743, 2.852, 5.586], [3.355, 4.049, 6.169], [2.208, 8.065, 12.768], [0.94, 9.397, 7.419], [4.732, 4.597, 5.481], [8.635, 9.6, 5.568], [5.81, 9.228, 11.724], [4.625, 9.468, 24.153], [9.101, 9.46, 20.41], [6.024, 7.797, 22.018], [1.187, 8.143, 20.841], [1.301, 1.874, 17.959], [7.394, 0.722, 25.913], [2.096, 9.466, 23.947], [0.854, 2.468, 25.535], [7.394, 7.724, 25.925], [6.08, 3.44, 17.952], [7.393, 4.217, 25.919], [4.95, 4.222, 25.962], [9.47, 10.097, 18.589], [4.95, 7.716, 25.964], [4.629, 2.47, 24.148], [9.718, 5.317, 20.639], [8.594, 3.96, 22.294], [9.66, 3.577, 18.629], [3.472, 4.467, 22.212], [7.896, 2.479, 16.121], [6.099, 2.469, 25.542], [9.872, 9.468, 24.156], [6.685, 2.512, 21.883], [2.887, 7.834, 17.175], [7.971, 5.932, 21.629], [4.952, 0.721, 25.964], [7.345, 5.977, 23.964], [6.097, 9.468, 25.545], [2.766, 2.19, 19.433], [7.807, 2.447, 20.264], [2.342, 7.986, 19.105], [0.848, 5.969, 25.538], [9.746, 3.193, 20.647], [6.629, 7.963, 18.529], [1.104, 3.276, 21.342], [3.511, 7.718, 24.433], [6.093, 5.969, 25.545], [1.639, 6.046, 19.09], [8.402, 8.499, 17.75], [8.758, 7.72, 24.446], [5.69, 9.259, 17.232], [7.343, 9.47, 23.96], [4.794, 6.17, 21.772], [4.628, 5.97, 24.145], [10.206, 4.222, 25.966], [0.586, 8.764, 18.259], [2.147, 7.722, 25.911], [6.057, 0.416, 22.025], [9.874, 5.972, 24.152], [3.051, 2.541, 21.45], [7.604, 9.469, 21.758], [3.511, 9.516, 19.928], [3.514, 4.22, 24.43], [2.643, 0.571, 17.045], [6.17, 9.339, 20.071], [2.1, 2.471, 23.947], [4.066, 6.553, 19.979], [2.147, 4.216, 25.904], [7.901, 2.649, 18.081], [3.516, 0.719, 24.43], [8.762, 4.221, 24.445], [10.207, 0.72, 25.964], [9.876, 2.472, 24.152], [0.852, 9.466, 25.537], [3.486, 7.746, 22.352], [8.764, 0.72, 24.442], [2.147, 0.716, 25.901], [6.247, 4.773, 21.66], [4.583, 9.422, 21.631], [2.098, 5.975, 23.951], [10.205, 7.717, 25.969], [7.349, 2.474, 23.958], [5.409, 1.784, 11.612], [4.969, 2.522, 20.852], [7.376, 0.07, 15.628], [5.825, 6.494, 17.435], [8.994, 6.523, 13.829], [4.97, 1.317, 16.234], [1.195, 3.47, 11.962], [3.743, 10.144, 12.287], [8.678, 5.333, 16.177], [3.246, 0.631, 22.205], [8.712, 7.708, 22.35], [6.46, 4.279, 15.59], [4.077, 5.145, 15.758], [7.705, 0.67, 18.179], [4.703, 7.643, 15.621], [3.703, 4.827, 18.126], [9.468, 4.418, 12.143], [7.606, 6.634, 19.791], [8.754, 0.622, 22.356], [2.611, 3.932, 14.254], [2.798, 1.627, 14.542], [1.308, 5.932, 21.674], [3.608, 9.778, 14.92], [1.01, 9.081, 15.809], [10.401, 0.625, 17.02], [1.891, 3.461, 17.0], [0.035, 1.235, 19.66], [4.952, 0.762, 18.665], [0.626, 10.153, 21.798], [9.786, 6.254, 18.299]]}, "structure_after_r2SCAN": {"cell_angstrom": [10.5, 10.5, 31.0], "elements": "O O O O Si O O Si Si Si O O Si O O O O Si Si O O O O O Si Si O Si O O O O O Si Si Si O Si Si Si Si O O O O O O Si O O O O O O O O O O Si Si Si O O Si O O Si O O O Si O O O O O Hf O O Hf O O O O Hf O O O O O O O Hf O Hf O Hf O O Hf O O Hf Hf Hf Hf O Hf Hf O O Hf O O Hf O O O O O O Hf Hf O Hf O O O O O Hf Hf Hf O O Hf O Hf O O Hf O O O O O Ac O O O O Ac O O O Ac O O Ac Ac Ac O O Ac O Ac O Ac O O O Ac Ac Ac", "tags": "101101000001100010010001011001010111111110001101100101011110111010010001211112222122122111112211122211121112211212122121211121121212222212211222111111111111111111111111111111", "positions_angstrom": [[3.768, 7.512, 10.652], [8.428, 9.501, 7.178], [1.279, 2.535, 9.309], [1.374, 6.236, 10.688], [6.46, 1.243, 5.701], [10.024, 7.705, 9.066], [7.334, 5.438, 5.418], [0.918, 10.482, 6.215], [5.293, 10.36, 7.946], [8.407, 6.592, 5.877], [3.147, 2.494, 5.784], [6.28, 6.625, 11.222], [6.981, 8.162, 11.088], [2.041, 4.934, 5.754], [6.105, 4.55, 7.668], [6.341, 0.931, 7.294], [5.222, 0.138, 9.524], [0.314, 2.493, 8.028], [7.405, 8.448, 7.873], [9.9, 10.33, 9.486], [0.814, 1.424, 6.938], [8.409, 8.034, 5.046], [5.873, 8.886, 7.485], [4.666, 5.087, 9.938], [0.693, 5.272, 6.622], [5.954, 1.483, 10.085], [7.082, 7.866, 14.33], [3.574, 0.929, 5.83], [9.287, 2.164, 8.421], [6.485, 0.891, 13.626], [3.861, 0.274, 7.305], [9.485, 8.917, 14.288], [2.281, 0.068, 5.317], [0.308, 9.161, 8.89], [4.739, 6.237, 11.038], [9.984, 5.555, 14.988], [7.558, 3.191, 12.622], [1.002, 6.992, 9.269], [9.111, 1.225, 9.752], [3.764, 0.494, 15.517], [1.184, 2.075, 10.902], [7.872, 6.982, 7.369], [10.147, 10.115, 5.267], [5.003, 0.852, 5.031], [7.549, 1.203, 10.086], [1.677, 8.494, 9.547], [0.218, 3.897, 7.287], [6.223, 2.29, 12.916], [2.033, 0.788, 11.194], [9.927, 5.966, 5.851], [1.153, 6.205, 7.85], [8.361, 7.992, 11.952], [7.592, 0.254, 5.041], [0.539, 6.517, 15.714], [3.555, 4.084, 7.795], [5.401, 2.696, 9.203], [3.653, 5.798, 12.255], [5.191, 3.272, 13.67], [2.546, 6.974, 11.673], [6.264, 4.364, 6.036], [8.514, 7.832, 13.594], [7.389, 8.432, 9.505], [0.17, 4.35, 14.153], [4.898, 4.13, 8.708], [9.96, 1.887, 10.982], [6.743, 2.852, 5.586], [3.355, 4.049, 6.169], [2.157, 8.005, 12.793], [0.94, 9.397, 7.419], [4.732, 4.597, 5.481], [8.635, 9.6, 5.568], [5.944, 9.178, 11.688], [4.863, 9.056, 23.969], [9.294, 9.066, 20.217], [6.279, 7.391, 21.857], [1.395, 7.743, 20.65], [1.433, 1.642, 17.793], [7.632, 0.31, 25.728], [2.334, 9.054, 23.762], [1.092, 2.056, 25.351], [7.632, 7.312, 25.74], [6.406, 3.093, 17.839], [7.632, 3.805, 25.734], [5.189, 3.81, 25.777], [9.689, 9.747, 18.406], [5.188, 7.304, 25.78], [4.868, 2.058, 23.964], [9.938, 4.885, 20.422], [8.843, 3.537, 22.129], [10.082, 3.08, 18.419], [3.727, 4.072, 22.023], [8.153, 2.191, 15.916], [6.337, 2.057, 25.357], [10.11, 9.056, 23.971], [6.965, 2.107, 21.679], [3.1, 7.594, 17.008], [8.226, 5.532, 21.412], [5.19, 0.309, 25.78], [7.583, 5.565, 23.779], [6.336, 9.056, 25.36], [2.997, 1.968, 19.225], [8.081, 2.072, 20.068], [2.561, 7.668, 18.907], [1.087, 5.557, 25.353], [10.017, 2.763, 20.465], [6.844, 7.621, 18.331], [1.344, 2.898, 21.215], [3.749, 7.306, 24.248], [6.332, 5.557, 25.36], [1.908, 5.716, 18.905], [8.62, 8.161, 17.579], [8.996, 7.308, 24.262], [5.916, 8.943, 17.087], [7.582, 9.058, 23.775], [5.058, 5.778, 21.587], [4.866, 5.558, 23.96], [10.444, 3.81, 25.782], [0.801, 8.448, 18.101], [2.385, 7.31, 25.726], [6.297, 0.018, 21.843], [10.112, 5.56, 23.967], [3.298, 2.164, 21.242], [7.831, 9.048, 21.557], [3.702, 9.193, 19.775], [3.752, 3.808, 24.245], [2.787, 0.331, 16.856], [6.372, 8.941, 19.91], [2.339, 2.059, 23.762], [4.349, 6.227, 19.818], [2.385, 3.803, 25.72], [8.216, 2.293, 17.853], [3.754, 0.307, 24.246], [9.0, 3.809, 24.26], [10.445, 0.308, 25.78], [10.115, 2.06, 23.968], [1.09, 9.054, 25.352], [3.736, 7.341, 22.182], [9.002, 0.308, 24.257], [2.385, 0.304, 25.716], [6.507, 4.375, 21.482], [4.813, 9.026, 21.429], [2.336, 5.563, 23.767], [10.443, 7.305, 25.784], [7.587, 2.062, 23.773], [5.393, 1.776, 11.549], [5.227, 2.134, 20.695], [7.515, -0.197, 15.431], [6.08, 6.146, 17.252], [9.166, 6.294, 13.714], [5.152, 1.054, 16.106], [1.339, 3.332, 11.883], [3.835, 10.13, 12.291], [8.905, 5.087, 16.09], [3.495, 0.257, 22.032], [8.971, 7.295, 22.174], [6.657, 4.063, 15.523], [4.219, 4.904, 15.675], [7.921, 0.342, 17.983], [4.884, 7.339, 15.454], [3.947, 4.468, 18.0], [9.568, 4.273, 12.067], [7.836, 6.29, 19.625], [8.976, 0.229, 22.184], [2.716, 3.672, 14.242], [3.052, 1.299, 14.3], [1.555, 5.538, 21.461], [3.806, 9.496, 14.812], [1.25, 8.853, 15.597], [10.575, 0.348, 16.878], [2.091, 3.138, 16.746], [0.294, 0.811, 19.57], [5.189, 0.457, 18.495], [0.861, 9.761, 21.596], [10.033, 5.996, 18.14]]}, "run_times": ["melt and quench of 2 cells with the learned potential PET-MAD, 64 runs (174 atoms): 2,699 to 5,147 s each on 4 vCPUs (AMD EPYC, Intel Xeon).", "r²SCAN relaxation, 128 runs (174 atoms): 419 to 4,135 s each on 16 vCPUs (AMD EPYC, Intel Xeon).", "a step, with no result as it stopped with an error, 8 runs: 7 to 9 s each on 16 vCPUs (AMD EPYC, Intel Xeon)."]}